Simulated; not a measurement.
{"property": "hyperfine couplings of a paramagnetic defect, as ESR and ENDOR would see them", "host": "polar orthorhombic HfO₂", "formula": "HfO2", "defect": "C on a site of O next to Sr on a site of Hf", "symbol": "C_O–Sr_Hf", "charge": -1, "spin_S": "1/2", "lies_on": "site 1 of O's 2 kinds (3 Hf at a mean 2.10 Å in the crystal)", "method": "Every coupling is calculated by DFT, and not measured, in the plane-wave PAW program VASP 6.6.1 (a patched build), with the tensors as in Szász, Hornos, Marsman and Gali (Phys. Rev. B 88, 075202). Each is under its method's name: the screened hybrid HSE06; DD-PBE0, an unscreened hybrid with a share of 1/ε∞ = 0.212 of exact exchange (with ε∞ from r²SCAN in our DFT code); the meta-GGA r²SCAN; or the GGA PBEsol. With less exact exchange a trapped carrier tends to spread further. The cell has 144 sites, on r²SCAN's lattice from our DFT code, with the Γ point alone, a cutoff of 400 eV and the PAW files C, Hf_sv, O and Sr_sv_GW. The starting structure and the spin came from an earlier search over sites, shapes and spins, in r²SCAN and HSE06 in our DFT code. HSE06 relaxed it at that spin, aiming at forces under 0.05 eV/Å. Each method was then made self-consistent at that one structure and spin, from HSE06's orbitals. The contact term includes VASP's perturbative term for the core's polarisation at C and O, which VASP finds with a GGA's potential in every method. It leaves out the frozen core's polarisation at Hf and Sr. No quadrupole coupling is given for Hf, as the field gradient there depends too much on the PAW file or on spin–orbit coupling. The calculation is scalar-relativistic, with no spin–orbit coupling, and so has no g shift and no orbital term. It has no vibrations either. Nuclear spins, moments and abundances are from EasySpin's table, after Stone (IAEA INDC(NDS)-0658 and 0650).", "lab_check": "For nuclei other than transition-metal guests' own, the method passed its check against 73 measured couplings of 45 centres: HSE06's median error in a coupling's size was 7%, with 65 within 30%. DD-PBE0's was 7%, r²SCAN's 10% and PBEsol's 19%. HSE06's median error in 16 measured quadrupole couplings' sizes was 8%, and 58 of 71 centres had the point group of their source's model. Signs weren't checked, and many of the measured values were read from abstracts or from others' tables. Another 8 measured centres have no finished calculation.", "known_error": "In tests in HSE06 on a few centres, the largest coupling of the atom with the most spin changed by up to 7% in a cell twice as large (5 centres, in SiC, AlN, Si₃N₄ and HfO₂), by up to 3% with a higher cutoff and finer grids (9 centres), and by under 1% when relaxed further (10). In the first two of those tests, weaker couplings changed by up to 11% and 6%. All of those were at the Γ point. For five more centres in smaller cells of InGaZnO₄, In₂O₃ and ZnO, three of them at a mean-value point, the higher cutoff and finer grids changed none by over 4%. In narrower gaps the spin reaches further, and the errors are larger: for Se⁺ in Si, in PBEsol, 512 sites on a mesh changed the nearest Si's coupling by about 20%, and a weaker one by over a factor of two. Each PAW file was tested on a few small radicals or free ions, against all-electron X2C in PySCF in the same functional, with the coupling's operator by our own code. Each isotope below has VASP's error in a for the worst test with s-like spin, and for the worst with pure p or d spin, whose a comes from polarisation alone, where there was such a test. Those errors are percentages of the all-electron HSE06 value, and a positive one lies on the side away from zero. With p or d spin, much of r²SCAN's and PBEsol's difference from HSE06 in a is this error in the core's treatment, so b and the atoms' spins compare the functionals more fairly. The field gradients weren't tested in that way. Quadrupole couplings of B, Zn, Ga, Ge and In may be somewhat off. Searching 61 defects again, with three times the random moves, found a lower state at 7 of their 183 stable charges (4%).", "definitions": "Couplings are for H = S·A·I, with the state's whole spin S, and include the sign of the isotope's magnetic moment. The isotropic part a is the contact term. The axial part b is half of the dipolar principal value of largest size, so an axial tensor has a + 2b along its axis and a − b across it. At g = 2, 28.0 MHz splits a line by 1 mT. Vzz is the electric field gradient's principal value of largest size, and η is |Vxx − Vyy|/|Vzz|. In the methods other than HSE06, b and Vzz are from the principal values whose axes lie nearest to HSE06's. An atom's spin is the net spin, in electrons, of all the space that is nearer to it than to any other atom, so a vacancy's is shared among its neighbours. The parts by angular momentum are those within its PAW sphere, which misses much of a diffuse orbital and can take in some of a neighbour's. Places are in Å from the defect's middle. They and the axes are in the Cartesian frame of the primitive cell below. A small v is a vacancy.", "notes": ["In the search for starts this host's cell held electrons even around isovalent Zr, so a weakly held electron may be partly the host's own."], "structure_in_HSE06": {"in_words": "One C lies 0.90 Å from a 3-fold site of O, with 1 O at 1.46 Å, 3 Hf at 2.15 to 2.84 Å and 1 Sr at 2.60 Å. One Sr lies 0.31 Å from a 7-fold site of Hf, with 7 O at 2.35 to 3.06 Å and 1 C at 2.60 Å. Those two atoms are 2.60 Å apart. Of the host's other atoms, these have drawn together: Hf–O from 3.25 to 2.40 Å.", "atoms_as_element_x_y_z_spin": ["C -0.50 1.14 -0.38 0.71", "Sr 0.50 -1.14 0.38 0.01", "O -0.82 2.49 -0.83 0.08", "Hf 0.40 1.31 -2.32 0.00", "Hf -2.34 1.08 0.75 0.02", "O -0.88 -2.45 1.76 0.00", "O 2.55 -0.28 -0.44 0.00", "O 1.25 -0.33 2.53 0.00", "O -1.04 -2.51 -0.96 0.00", "O 1.84 -2.86 -0.93 0.00", "O 1.92 -2.79 1.75 0.00", "O 1.75 2.32 -0.91 0.03", "O -0.82 2.72 1.73 0.03", "O -1.38 0.27 -2.89 0.03", "Hf 0.69 3.59 0.45 0.02", "O -2.80 -0.51 -0.35 0.02"]}, "spin_on_all_atoms_by_element": {"HSE06": {"C": 0.71, "Hf": 0.05, "O": 0.23, "Sr": 0.01}, "DD-PBE0": {"C": 0.7, "Hf": 0.06, "O": 0.24, "Sr": 0.01}, "r²SCAN": {"C": 0.7, "Hf": 0.05, "O": 0.24, "Sr": 0.01}, "PBEsol": {"C": 0.65, "Hf": 0.07, "O": 0.27, "Sr": 0.01}}, "isotopes": {"¹³C": {"I": "1/2", "γ/2π_MHz/T": 10.708, "natural_abundance_percent": 1.07, "tests_on_radicals": {"with s-like spin": {"all_electron_a_in_HSE06_MHz": 288, "VASP's_error_percent": {"HSE06": 1, "r²SCAN": 9, "PBEsol": 5}}, "with pure p spin": {"all_electron_a_in_HSE06_MHz": 83.2, "VASP's_error_percent": {"HSE06": 5, "r²SCAN": 40, "PBEsol": 19}}, "VASP's_error_in_b_in_HSE06_percent": 3}}, "⁸⁷Sr": {"I": "9/2", "γ/2π_MHz/T": -1.851, "Q_barn": 0.305, "natural_abundance_percent": 7.0, "tests_on_radicals": {"with s-like spin": {"all_electron_a_in_HSE06_MHz": -405, "VASP's_error_percent": {"HSE06": -2, "r²SCAN": 24, "PBEsol": -1}}, "VASP's_error_in_b_in_HSE06_percent": 8}}, "¹⁷O": {"I": "5/2", "γ/2π_MHz/T": -5.774, "Q_barn": -0.0256, "natural_abundance_percent": 0.038, "tests_on_radicals": {"with s-like spin": {"all_electron_a_in_HSE06_MHz": -275, "VASP's_error_percent": {"HSE06": 3, "r²SCAN": 15, "PBEsol": 6}}, "with pure p spin": {"all_electron_a_in_HSE06_MHz": -58.8, "VASP's_error_percent": {"HSE06": 5, "r²SCAN": 69, "PBEsol": 19}}, "VASP's_error_in_b_in_HSE06_percent": 2}}, "¹⁷⁷Hf": {"I": "7/2", "γ/2π_MHz/T": 1.728, "Q_barn": 3.37, "natural_abundance_percent": 18.6, "tests_on_radicals": {"with pure d spin": "none", "with s-like spin": {"all_electron_a_in_HSE06_MHz": 511, "VASP's_error_percent": {"HSE06": 10, "r²SCAN": 10, "PBEsol": 12}}, "VASP's_error_in_b_in_HSE06_percent": -7}}}, "about_the_shells": "No symmetry was imposed on the runs. The approximate point group has those of the crystal's operations that keep the nearby atoms within 0.07 Å (0.2 Å in a flexible network, if its bonds match), and the main spins and their couplings within 15%, in HSE06 or on a mesh if one was run. Spins and tensors are averaged over it, since the supercell and its k-point often have less symmetry than the defect. Where they split like nuclei by more than that, the group found is too low. A shell is the nuclei of one element that lie about as far from the defect's middle and whose principal values match within about 5% of the largest, by symmetry or by chance. Its values are their mean, and its place, neighbours and axis are those of one of them. Only the defect's own atoms, those with the most spin and the most strongly coupled are given, and none that lies nearly as close to the defect's image in the next cell. The values are for one frozen structure, whose spin can be gathered on fewer atoms than ESR finds. A real centre that hops or tunnels between like distortions shows their average, and one on another of the host's sites may differ.", "approximate_point_group": "C1", "shells": [{"nucleus": "¹³C", "count": 1, "role": "the defect's own and the one with the most spin in HSE06", "place_Å": "-0.50 1.14 -0.38", "neighbours": "1 O at 1.46 Å, 3 Hf at 2.15 to 2.84 Å and 1 Sr at 2.60 Å", "spin_on_each_atom": {"HSE06": 0.707, "DD-PBE0": 0.701, "r²SCAN": 0.701, "PBEsol": 0.646}, "spin_in_its_sphere_in_HSE06": {"s": 0.021, "p": 0.351}, "isotropic_a_MHz": {"HSE06": 66.7, "DD-PBE0": 64.1, "r²SCAN": 131, "PBEsol": 50.5}, "core's_part_of_a_in_HSE06_MHz": -74.4, "axial_b_MHz": {"HSE06": 65.1, "DD-PBE0": 64.8, "r²SCAN": 67.2, "PBEsol": 59.0}, "principal_values_in_HSE06_MHz": [197, 4.7, -1.61], "axis_of_b_in_HSE06": "0.74 0.33 0.59"}, {"nucleus": "⁸⁷Sr", "count": 1, "role": "the defect's own", "place_Å": "0.50 -1.14 0.38", "from_the_nearest_atom_with_the_most_spin_Å": 2.6, "neighbours": "7 O at 2.35 to 3.06 Å and 1 C at 2.60 Å", "spin_on_each_atom": {"HSE06": 0.009, "DD-PBE0": 0.009, "r²SCAN": 0.007, "PBEsol": 0.011}, "spin_in_its_sphere_in_HSE06": {"s": -0.002, "d": 0.005, "f": 0.001}, "isotropic_a_MHz": {"HSE06": 3.38, "DD-PBE0": 3.3, "r²SCAN": 4.64, "PBEsol": 2.21}, "axial_b_MHz": {"HSE06": -0.74, "DD-PBE0": -0.74, "r²SCAN": -0.82, "PBEsol": -0.67}, "principal_values_in_HSE06_MHz": [4.5, 3.74, 1.9], "axis_of_b_in_HSE06": "0.34 0.83 0.44", "quadrupole_coupling_eQVzz/h_MHz": {"HSE06": -62.7, "DD-PBE0": -62.7, "r²SCAN": -63.5, "PBEsol": -60.5}, "η_in_HSE06": 0.71}, {"nucleus": "¹⁷O", "count": 1, "place_Å": "-0.82 2.49 -0.83", "from_the_nearest_atom_with_the_most_spin_Å": 1.46, "neighbours": "1 C at 1.46 Å and 4 Hf at 2.26 to 2.61 Å", "spin_on_each_atom": {"HSE06": 0.084, "DD-PBE0": 0.084, "r²SCAN": 0.086, "PBEsol": 0.088}, "spin_in_its_sphere_in_HSE06": {"s": 0.001, "p": 0.054}, "isotropic_a_MHz": {"HSE06": -9.69, "DD-PBE0": -9.0, "r²SCAN": -21.4, "PBEsol": -3.79}, "core's_part_of_a_in_HSE06_MHz": 10.2, "axial_b_MHz": {"HSE06": -13.6, "DD-PBE0": -13.7, "r²SCAN": -12.7, "PBEsol": -13.7}, "principal_values_in_HSE06_MHz": [-37.0, 4.86, 3.04], "axis_of_b_in_HSE06": "0.74 0.39 0.54", "quadrupole_coupling_eQVzz/h_MHz": {"HSE06": -7.17, "DD-PBE0": -7.14, "r²SCAN": -7.2, "PBEsol": -6.69}, "η_in_HSE06": 0.43}, {"nucleus": "¹⁷O", "count": 1, "place_Å": "1.75 2.32 -0.91", "from_the_nearest_atom_with_the_most_spin_Å": 2.59, "neighbours": "4 Hf at 2.14 to 2.28 Å", "spin_on_each_atom": {"HSE06": 0.029, "DD-PBE0": 0.03, "r²SCAN": 0.031, "PBEsol": 0.035}, "spin_in_its_sphere_in_HSE06": {"s": 0.002, "p": 0.021}, "isotropic_a_MHz": {"HSE06": -16.1, "DD-PBE0": -15.8, "r²SCAN": -17.4, "PBEsol": -14.3}, "core's_part_of_a_in_HSE06_MHz": 3.34, "axial_b_MHz": {"HSE06": -4.46, "DD-PBE0": -4.53, "r²SCAN": -4.87, "PBEsol": -5.05}, "principal_values_in_HSE06_MHz": [-25.0, -11.7, -11.5], "axis_of_b_in_HSE06": "0.66 0.64 -0.39", "quadrupole_coupling_eQVzz/h_MHz": {"HSE06": -1.28, "DD-PBE0": -1.28, "r²SCAN": -1.29, "PBEsol": -1.24}, "η_in_HSE06": 0.95}, {"nucleus": "¹⁷O", "count": 1, "place_Å": "-0.82 2.72 1.73", "from_the_nearest_atom_with_the_most_spin_Å": 2.65, "neighbours": "4 Hf at 2.16 to 2.44 Å", "spin_on_each_atom": {"HSE06": 0.03, "DD-PBE0": 0.03, "r²SCAN": 0.031, "PBEsol": 0.034}, "spin_in_its_sphere_in_HSE06": {"s": 0.002, "p": 0.021}, "isotropic_a_MHz": {"HSE06": -14.7, "DD-PBE0": -14.5, "r²SCAN": -15.9, "PBEsol": -13.4}, "core's_part_of_a_in_HSE06_MHz": 3.36, "axial_b_MHz": {"HSE06": -4.45, "DD-PBE0": -4.5, "r²SCAN": -4.74, "PBEsol": -4.83}, "principal_values_in_HSE06_MHz": [-23.6, -10.4, -10.2], "axis_of_b_in_HSE06": "-0.20 0.79 0.58", "quadrupole_coupling_eQVzz/h_MHz": {"HSE06": 1.31, "DD-PBE0": 1.29, "r²SCAN": 1.27, "PBEsol": 1.15}, "η_in_HSE06": 0.64}, {"nucleus": "¹⁷O", "count": 1, "place_Å": "-1.38 0.27 -2.89", "from_the_nearest_atom_with_the_most_spin_Å": 2.81, "neighbours": "3 Hf at 2.05 to 2.15 Å", "spin_on_each_atom": {"HSE06": 0.027, "DD-PBE0": 0.027, "r²SCAN": 0.028, "PBEsol": 0.03}, "spin_in_its_sphere_in_HSE06": {"s": 0.002, "p": 0.017}, "isotropic_a_MHz": {"HSE06": -14.3, "DD-PBE0": -14.1, "r²SCAN": -15.9, "PBEsol": -12.9}, "core's_part_of_a_in_HSE06_MHz": 2.79, "axial_b_MHz": {"HSE06": -3.82, "DD-PBE0": -3.86, "r²SCAN": -4.13, "PBEsol": -4.1}, "principal_values_in_HSE06_MHz": [-21.9, -10.5, -10.4], "axis_of_b_in_HSE06": "0.16 0.18 0.97", "quadrupole_coupling_eQVzz/h_MHz": {"HSE06": 2.2, "DD-PBE0": 2.16, "r²SCAN": 2.04, "PBEsol": 1.91}, "η_in_HSE06": 0.21}, {"nucleus": "¹⁷⁷Hf", "count": 1, "place_Å": "-2.34 1.08 0.75", "from_the_nearest_atom_with_the_most_spin_Å": 2.16, "neighbours": "7 O at 1.99 to 2.61 Å and 1 C at 2.16 Å", "spin_on_each_atom": {"HSE06": 0.018, "DD-PBE0": 0.019, "r²SCAN": 0.017, "PBEsol": 0.023}, "spin_in_its_sphere_in_HSE06": {"p": 0.002, "d": 0.013}, "isotropic_a_MHz": {"HSE06": 7.8, "DD-PBE0": 8.26, "r²SCAN": 4.51, "PBEsol": 10.5}, "axial_b_MHz": {"HSE06": 3.56, "DD-PBE0": 3.6, "r²SCAN": 3.57, "PBEsol": 3.74}, "principal_values_in_HSE06_MHz": [14.9, 4.96, 3.52], "axis_of_b_in_HSE06": "-0.46 0.13 0.88"}, {"nucleus": "¹⁷O", "count": 1, "place_Å": "-2.80 -0.51 -0.35", "from_the_nearest_atom_with_the_most_spin_Å": 2.84, "neighbours": "3 Hf at 1.99 to 2.16 Å", "spin_on_each_atom": {"HSE06": 0.022, "DD-PBE0": 0.022, "r²SCAN": 0.022, "PBEsol": 0.024}, "spin_in_its_sphere_in_HSE06": {"s": 0.001, "p": 0.012}, "isotropic_a_MHz": {"HSE06": -8.86, "DD-PBE0": -8.73, "r²SCAN": -10.2, "PBEsol": -7.92}, "core's_part_of_a_in_HSE06_MHz": 2.05, "axial_b_MHz": {"HSE06": -2.88, "DD-PBE0": -2.91, "r²SCAN": -3.11, "PBEsol": -3.08}, "principal_values_in_HSE06_MHz": [-14.6, -6.09, -5.87], "axis_of_b_in_HSE06": "0.88 0.32 -0.35", "quadrupole_coupling_eQVzz/h_MHz": {"HSE06": 1.02, "DD-PBE0": 0.99, "r²SCAN": 0.95, "PBEsol": 0.91}, "η_in_HSE06": 0.9}], "agreement_between_methods": {"about": "Each is against HSE06. The overlap is 1 − Σ|s − s′|/Σ(|s| + |s′|) over all atoms, and is 1 where their spins are the same. The counts and the mean are over the shells above that have a principal value of 5 MHz or more in HSE06, and the mean is of the changes' sizes, in the principal value whose axis lies nearest to that of HSE06's largest. DD-PBE0 has nearly HSE06's share of exact exchange in this host, so their agreement is little test.", "DD-PBE0": {"overlap_of_the_atoms'_spins": 0.99, "shells_with_the_same_sign_of_a": "7 of 7", "same_strongest_shell": true, "mean_change_in_the_largest_principal_value_percent": 1}, "r²SCAN": {"overlap_of_the_atoms'_spins": 0.99, "shells_with_the_same_sign_of_a": "7 of 7", "same_strongest_shell": true, "mean_change_in_the_largest_principal_value_percent": 17}, "PBEsol": {"overlap_of_the_atoms'_spins": 0.94, "shells_with_the_same_sign_of_a": "7 of 7", "same_strongest_shell": true, "mean_change_in_the_largest_principal_value_percent": 9}}, "host_crystal": {"space_group": "Pca2_1", "primitive_cell_Å": ["0.0000 5.0301 0.0000", "0.0000 0.0000 5.0588", "5.2461 0.0000 0.0000"], "supercell_matrix": [[-2, 1, -1], [1, -2, -1], [-1, -2, 1]], "nearest_image_Å": 12.4}, "run_times": ["a rough start in PBEsol or PBEsol+U, an HSE06 relaxation, and the couplings in HSE06 and then in the three other methods, in VASP (144 atoms): 6,751 s on 16 vCPUs (AMD EPYC)."]}